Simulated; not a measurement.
{"formula": "Cd4Te3Se", "space_group": "Pmm2", "property": "Bader charges", "method": {"name": "r²SCAN+rVV10, with Bader's analysis of the density", "program": "our DFT code", "known_error": "In our tests on over 100 crystals, our DFT code's and VASP's mean charges of an element differed by 0.01 e in the median, and by about 0.3 e at most, in perchlorates, where our DFT code's match a calculation with all the electrons."}, "notes": ["Sites are numbered by element in the order of the structure's list, and are given only where an element's atoms differ by 0.05 e or more.", "A Bader charge is not an oxidation state: in a salt it's usually smaller, and in an alloy it also counts how the atoms share the space.", "Our own script averages the atoms' charges, and gives any maximum of the density on a bond between two like atoms of a non-metal or metalloid to those atoms.", "The values leave out spin–orbit coupling.", "The remaining notes are on the crystal's structure and ground state.", "Without spin–orbit coupling, a narrow gap in r²SCAN+rVV10 of a compound of Sb, Te, Hg or Tl can be too wide as well as too narrow.", "With spin–orbit coupling a gap in r²SCAN+rVV10 is usually too narrow, so it needn't be nearer the real one than the gap without."], "caution": "The crystal's structure or ground state is in some doubt; see the notes after the results.", "structure": {"cell": {"a": 4.538, "b": 9.083, "c": 6.397}, "sites": [["Cd", "1a", 0, 0, 0], ["Cd", "1b", 0, 0.5, 0.0345], ["Cd", "2h", 0.5, 0.2619, 0.4997], ["Te", "1c", 0.5, 0, 0.2599], ["Te", "2g", 0, 0.258, 0.7591], ["Se", "1d", 0.5, 0.5, 0.2576]], "relaxed_in": "r²SCAN+rVV10", "starting_structure": "a calculated one from the Materials Project"}, "values": {"mean_charges_e": {"Cd": 0.66, "Te": -0.61, "Se": -0.81}, "charges_of_unlike_sites_e": {"Cd1": 0.6, "Cd2": 0.72, "Cd3": 0.66}, "mean_basin_volumes_Å3": {"Cd": 24.0, "Te": 44.0, "Se": 35.8}}, "ground_state": {"method": "r²SCAN+rVV10", "program": "our DFT code", "energy_above_hull_meV_per_atom": 8, "magnetic_order": "none"}, "notes_on_the_results": {"notes": ["The remaining notes are on the crystal's structure and ground state.", "Learned potentials relaxed some other structures of this formula and put them higher, and DFT didn't calculate them, so one may still be lower."]}, "run_times": {"this_property": ["Our DFT code, r²SCAN+rVV10 single point with Bader charges (8 atoms, 140 k-points): 18 s on 4 vCPUs (AMD EPYC)."]}}